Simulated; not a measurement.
{"formula": "HfZr2Ni4Ge4", "space_group": "Immm", "property": "optical response and colour of a metal", "method": {"name": "r²SCAN", "program": "dft", "known_error": "In our tests on 21 metals, its reflectance near 633 nm missed the measured one by 4 percentage points in the median, but by 19 to 28 in copper, TiN and AuAl₂, and in an earlier test by 38 in VN."}, "notes": ["The spectrum is that of independent particles, without local fields or spin–orbit coupling. The free electrons' damping isn't calculated, but taken as 0.1 eV. The transitions between bands are smeared by 0.1 eV, and their lifetimes, which would smooth peaks and dips, are left out.", "A reflectance is a flat surface's at normal incidence, and the colour is that of its mirror reflection in daylight. They and ε are means over polarisations. The film is free-standing and has that mean ε, and the sunlight is AM1.5G. The sphere is far smaller than the wavelength, and a value for a range is a mean over photon energy.", "The lowest plasmon is taken as the first energy at which ε₁ rises through zero with an ε₂ under 2, or under 5 if that zero is sharp. The strongest peak of energy loss can lie far higher. Over 8 eV ε₁ often grazes zero, so the plasmon can be many eV wide, and another zero could have counted. Its energy hasn't been tested against measurement."], "structure": {"cell": {"a": 3.916, "b": 6.476, "c": 12.91}, "sites": [["Hf", "2a", 0, 0, 0], ["Zr", "4j", 0.5, 0, 0.372], ["Ni", "8l", 0, 0.301, 0.3229], ["Ge", "4h", 0, 0.2015, 0.5], ["Ge", "4i", 0, 0, 0.2128]], "relaxed_in": "r²SCAN", "starting_structure": "a calculated one from the Open Quantum Materials Database"}, "values": {"unscreened_plasma_energy_of_free_electrons_eV": 2.15, "least_unscreened_plasma_energy_over_polarisations_eV": 1.21, "polarisation_of_plasmon_and_onset": "along a", "lowest_plasmon_eV": 18.46, "interband_onset_eV": null, "reflectance_percent": {"450 nm": 49, "550 nm": 49, "633 nm": 51, "650 nm": 51}, "permittivity_at_633_nm": {"ε1": 5.9, "ε2": 21}, "interband_ε2": {"0.5 eV": 47, "0.75 eV": 34, "1 eV": 30, "1.25 eV": 29, "1.5 eV": 25, "2 eV": 20, "3 eV": 14, "5 eV": 12}, "colour_CIELAB": {"L*": 76, "a*": 0, "b*": 1, "C*": 1}, "sunlight_absorbed_by_an_opaque_piece_percent": 48, "daylight_through_a_10_nm_film_percent": 23, "width_of_hyperbolic_range_eV": 0.0, "absorption_of_a_small_sphere_in_water_um2_per_um3": {"400 to 700 nm": 13, "700 to 1350 nm": 4.5}, "mean_interband_ε2_from_800_to_2500_nm": 32}, "ground_state": {"method": "r²SCAN", "program": "dft", "energy_above_hull_meV_per_atom": 19, "magnetic_order": "none"}, "notes_on_the_results": {"notes": ["The free electrons' plasma energy is 2.15 eV (2.7 along a, 2.3 along b and 1.2 along c). The plasmon is given for light polarised along a, where the crystal conducts best. That polarisation's ε₁ first rises through zero at 0.39 eV, but with an ε₂ of 49 that is too damped to count as a plasmon. The lowest zero that is sharp, or has little loss, is the plasmon at 18.46 eV.", "For light polarised along a, the ε₂ of the transitions between bands is already over 1 at 0.3 eV, the lowest energy that is looked at, so no onset is given. A clear window, in which it stays under 1 just above the plasmon, is looked for only where the plasmon lies under 5 eV.", "At 633 nm, depending on the polarisation, it reflects 50% along a, 53% along b and 49% along c, a contrast of 4 points.", "The absorption of a small sphere of it in water has no strong, clear peak between 0.5 and 5 eV, but rises to 39 μm² per μm³ by 5 eV. The sphere's plasmon needs ε₁ near −3.5 and a small ε₂.", "From 5.06 eV to 5.41 eV, ε₁ is negative for one polarisation and positive for another, and that is the widest of several such stretches. But to count as hyperbolic it has to be larger in size than ε₂ in both, and no such range is 0.05 eV wide. Within that stretch it comes nearest at 5.12 eV, where ε is −0.85 + 13i along a, 0.22 + 11i along b and 0.69 + 11i along c."]}, "run_times": {"this_property": ["r²SCAN single point with independent-particle optics (11 atoms, 432 k-points, 176 bands, k·p interpolation between the k-points): 5.2 min on 4 vCPUs (AMD EPYC)."]}}